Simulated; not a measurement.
{"formula": "CdCN2", "space_group": "R-3m", "property": "point defect", "of": {"defect": "interstitial H"}, "method": {"name": "HSE06 supercell at one k-point, with the atoms held where r²SCAN left them after a search in PBEsol, and corrected for its size", "program": "VASP 6.6.1, with our DFT code for the band gap and the permittivities, and pydefect 0.10.1 for the correction", "known_error": "Hydrogen's levels were 0.09 eV from measured ones on average in eight semiconductors, though in wide gaps it came out deep where a shallow state is also seen."}, "notes": ["Charges from +1 to −1 were calculated, in a supercell of 64 atoms whose images lie 9.5 Å apart. There, at one mean-value k-point, away from Γ, VASP relaxed nine defect structures with PBEsol, and then, with r²SCAN, the best at each charge that the defect held. A relaxation stops, often at its first step in the second functional, once it is predicted to gain under 4 meV more in the first or 8 meV in the second, and that gain is counted. One that runs out of steps may have up to 50 meV left. The size correction (after Kumagai and Oba) uses a static permittivity of 8.1 to 16.9 by axis.", "Only its likeliest places were calculated, so a lower one may have been missed. Only the nearest neighbours are listed, so longer bonds may be left out.", "The remaining notes are on the crystal's structure and ground state.", "The gap in r²SCAN is typically 20 to 30% too narrow, by our tests."], "caution": "Some of these results are doubtful; see the notes after them.", "structure": {"cell": {"a": 3.547, "c": 14.549}, "sites": [["Cd", "3a", 0, 0, 0], ["C", "3b", 0, 0, 0.5], ["N", "6c", 0, 0, 0.4156]], "relaxed_in": "r²SCAN", "starting_structure": "a measured one from the Crystallography Open Database"}, "values": {"host_band_gap_eV": 3.63, "stable_charges": [1, -1], "transition_levels": [{"charges": "+1/-1", "above_valence_band_eV": 2.14, "below_conduction_band_eV": 1.49}]}, "ground_state": {"method": "r²SCAN", "program": "our DFT code", "energy_above_hull_meV_per_atom": 0, "magnetic_order": "none"}, "notes_on_the_results": {"notes": ["VASP then ran HSE06 on three of the defect's structures and on the perfect cell, with the atoms held. Those are the states that were stable in r²SCAN or might become so, and the hybrid hasn't tested any other charge. The valence-band top is the perfect cell's highest level, moved by r²SCAN's step from its k-point to the true top, and the gap of 3.6 eV is HSE06's by our DFT code.", "As the Fermi level rises through the gap, the defect's charge goes from +1 to −1. (+1/−1) lies 2.14 eV above the valence-band top and 1.49 eV below the conduction-band bottom. It takes more than one electron at once (negative U), and there the charge 0 lies 1.04 eV higher.", "Counting from the valence-band top, the study from r²SCAN's energies, in the same gap, has (+1/−1) at 2.03 eV.", "At a charge of +1, it has 1 N at 1.04 Å. At a charge of −1, it has 1 C at 1.12 Å.", "HSE06 often makes so wide a gap too narrow, by a few tenths of an eV or, in the widest, by over 2 eV, so levels may lie further from one edge or both than is given, and one just inside the true gap may be missed."]}, "run_times": {"this_property": ["Our DFT code, r²SCAN single point (4 atoms, 196 k-points): 4 s on 4 vCPUs (AMD EPYC).", "Our DFT code, HSE06 single point with band energies (4 atoms, 196 k-points, bands at 2 k-points): 13 s on 16 vCPUs (AMD EPYC).", "Our DFT code, r²SCAN single point with band energies (4 atoms, 320 k-points, bands at 4 k-points): 4 s on 4 vCPUs (AMD EPYC).", "Our DFT code, r²SCAN DFPT Γ-point phonons, permittivity and Born charges with their ground state (4 atoms, 320 k-points, further k-points of its own for the field's response): 14 s on 4 vCPUs (AMD EPYC).", "pydefect, finite-size charge corrections, 11 runs: 2 to 3 s each on 4 vCPUs (AMD EPYC), summing to 28 s.", "Its runs, timed or not, include those on the perfect crystal, and the semilocal search for the defect's structures."]}}